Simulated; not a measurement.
{"material": "amorphous SiO₂/largely crystalline HfO₂ with an oxide layer of 50% Ba and 50% Th", "family": "dipole layers between amorphous silica and largely crystalline hafnia", "design": {"dopant": "Ba", "codopant": "Th", "share": 50}, "added_cations_1e14_per_cm2": {"Ba": 3.63, "Th": 3.63}, "method": "Learned potentials made this structure. NEP89 quenched the two films, and PET-MAD relaxed them, and then, with every mass set to 25 u, melted the middle of the stack at 5000 K, held it at 3200 K for 4.5 ps, cooled it to 1400 K in 9 ps and then to 100 K, and relaxed it. r²SCAN at 500 eV (PAW, Γ point, dipole correction) then relaxed it for up to 12 steps, towards 0.12 eV/Å. Atoms tagged 0 stayed where the potentials put them, and those tagged 2 moved as one body. The undoped stacks' and crystalline oxides' values were calculated beforehand in the DFT code, with the same PAW files. A threshold shift is the vacuum step of a blank, which is the same stack with a layer of HfO₂, less this stack's.", "check_against_measurements": "This method missed its check: for six elements, differences between mean shifts were 0.32 V off, where 0.25 was allowed and predicting no change gives 0.44. That supports a large change's direction, and not its size. The other quantities are unchecked. No measured shift was compared for Ba. No measured shift was compared for Th.", "limits": "There is no silicon channel, gate metal or fixed charge, and the layer was put at the interface by hand. The potentials have no explicit long-range electrostatics. PET-MAD's energies favour large dipoles more than r²SCAN's do, so it probably exaggerates differences between layers. The slab's free faces can set its gap. The melt's height is fixed by an assumed volume for each oxide, which the added thickness mostly repeats.", "note": "This is one small glass. Its step scatters from glass to glass by 0.6 to 1.2 V, depending on the layer, so only the mean of many is a prediction. A state's shares are as the DFT code divides it among the atoms, and another division would give other shares.", "zero_of_the_shifts": "The blank only adds HfO₂ to HfO₂, which should shift nothing, yet its vacuum step lies 0.26 ± 0.05 V from that of the stack with no layer, for an unknown cause. So the zero of these shifts is unsure by about that much, and those from the blank were mostly more negative than the measured ones.", "threshold_shift_of_all_cells_V": {"mean": -1.018, "standard_error": 0.074, "cells": 128, "mean_from_the_stack_with_no_layer": -0.753}, "r2SCAN": {"vacuum_step_hafnia_less_silica_eV": 0.098, "slab_gap_eV": 3.963, "highest_filled_state_shares": {"Si": 0.0, "O": 0.95, "Hf": 0.04, "Ba": 0.0, "Th": 0.01}, "lowest_empty_state_shares": {"Si": 0.36, "O": 0.63, "Hf": 0.0, "Ba": 0.01, "Th": 0.0}, "threshold_shift_V": -0.719, "largest_force_left_eV_per_angstrom": 0.094, "dopants": {"Ba": {"effective_coordination_number": 4.55, "oxygen_bond_angstrom": 2.695, "share_of_its_oxygens_on_Si": 0.56, "share_of_its_oxygens_on_Hf": 0.44}, "Th": {"effective_coordination_number": 6.07, "oxygen_bond_angstrom": 2.364, "share_of_its_oxygens_on_Si": 0.41, "share_of_its_oxygens_on_Hf": 0.68}}, "Si_O_Si_bridges": 42, "oxygens_on_one_Si": 12, "O_O_bonds": 0}, "structure_from_the_learned_potentials": {"cell_angstrom": [10.5, 10.5, 30.0], "elements": "Si O O Si Si O O O O Si O O O Si O Si O Si O O O O Si O Si Si Si Si O O Si O O O Si Si Si Si O O O O Si O O O Si O O O O O O O O Si O O O O O O O O O Si O Si O Si O Si O O O Hf O O Hf O Hf Hf Hf O O Hf Hf O Hf O O O Hf O Hf O O O O O Hf Hf O O Hf O Hf O O O O O O Hf Hf O O Hf O O O O O Hf O Hf O O O Hf O Hf O O O Hf Hf O O Hf O O O O Ba O O Ba O Ba O O O Th O Th Ba O O O O Th O Th", "tags": "01111010111010101101110001110011001101001000010100111111110111100010000121221121212121122221121111212221221111211112212212112222221221121211212111111111111111111111", "positions_angstrom": [[6.169, 8.598, 8.554], [2.383, 10.247, 13.316], [9.7, 2.901, 10.063], [9.006, 9.414, 9.574], [8.902, 9.375, 12.602], [3.147, 6.063, 6.795], [1.813, 8.695, 10.982], [7.966, 6.501, 6.052], [5.445, 8.084, 9.927], [8.601, 8.248, 15.356], [1.674, 4.839, 15.488], [3.481, 0.656, 8.215], [0.396, 0.36, 15.549], [1.668, 5.991, 7.485], [8.718, 8.921, 11.086], [1.436, 3.488, 6.186], [6.116, 4.734, 13.041], [2.718, 1.391, 13.39], [7.749, 8.847, 8.746], [4.13, 1.532, 14.087], [4.9, 1.124, 10.252], [0.009, 8.904, 9.071], [9.06, 3.06, 6.532], [9.16, 4.525, 7.176], [2.323, 1.757, 8.403], [8.813, 3.48, 11.291], [5.056, 6.009, 13.407], [1.01, 7.838, 9.826], [2.502, 4.258, 5.173], [5.231, 5.897, 5.395], [9.063, 6.342, 10.018], [0.286, 8.565, 19.168], [0.892, 1.212, 8.924], [1.892, 6.64, 8.965], [6.067, 6.916, 10.869], [1.384, 3.277, 15.496], [6.396, 6.218, 6.539], [1.405, 9.159, 12.53], [6.425, 4.864, 7.476], [9.197, 1.808, 7.565], [9.147, 5.015, 10.928], [5.918, 7.503, 7.395], [6.14, 3.351, 6.899], [2.119, 2.193, 6.85], [5.834, 2.175, 7.969], [2.963, 2.806, 9.482], [3.899, 4.96, 5.822], [3.608, 5.66, 12.903], [10.445, 3.09, 5.591], [4.702, 3.563, 6.15], [10.037, 7.811, 15.934], [5.573, 5.406, 10.553], [10.457, 6.93, 10.67], [9.352, 3.043, 12.723], [5.715, 7.262, 12.436], [3.774, 2.205, 10.764], [4.592, 3.285, 11.573], [8.999, 0.503, 9.672], [7.493, 2.953, 6.017], [5.249, 6.143, 14.98], [7.618, 6.849, 10.467], [7.997, 0.149, 12.965], [1.616, 2.467, 14.031], [9.209, 6.753, 8.383], [0.376, 6.528, 6.565], [5.028, 0.92, 8.633], [10.457, 9.952, 12.651], [9.854, 1.72, 9.048], [5.696, 10.062, 8.133], [9.309, 6.097, 6.935], [1.32, 4.409, 7.546], [5.92, 4.155, 11.537], [7.386, 10.089, 23.009], [10.342, 2.907, 15.942], [2.132, 2.354, 24.775], [5.636, 3.725, 23.3], [8.934, 6.349, 20.342], [7.53, 9.181, 19.274], [3.888, 6.309, 24.402], [2.189, 8.355, 21.013], [2.136, 3.724, 23.302], [5.588, 10.174, 19.528], [9.135, 8.975, 23.302], [6.856, 1.27, 18.845], [5.638, 5.163, 24.826], [7.34, 2.425, 20.563], [0.227, 2.405, 20.607], [7.384, 7.563, 22.818], [0.388, 6.31, 24.402], [0.383, 7.562, 22.818], [9.135, 7.605, 24.775], [5.727, 1.073, 20.994], [2.292, 9.315, 19.046], [5.637, 10.414, 24.825], [5.523, 4.91, 19.445], [4.071, 3.283, 19.032], [0.499, 3.071, 18.702], [9.007, 1.114, 20.702], [2.133, 7.604, 24.777], [9.141, 3.537, 21.158], [2.135, 8.974, 23.304], [7.387, 6.31, 24.401], [3.88, 7.562, 22.819], [3.925, 8.617, 15.378], [0.386, 1.061, 24.4], [0.386, 10.088, 23.012], [9.389, 10.02, 19.611], [9.18, 8.728, 21.223], [0.832, 5.813, 19.427], [5.668, 8.822, 21.168], [0.382, 2.312, 22.816], [5.789, 6.226, 21.064], [0.811, 0.595, 19.554], [0.721, 1.334, 17.45], [0.206, 7.212, 20.669], [9.136, 10.413, 24.826], [3.879, 2.312, 22.816], [7.343, 7.491, 20.57], [0.387, 4.839, 23.012], [2.136, 10.412, 24.826], [2.112, 3.11, 21.108], [5.633, 2.355, 24.771], [4.556, 5.32, 17.549], [4.099, 7.369, 20.814], [2.138, 5.162, 24.827], [3.886, 1.061, 24.4], [9.133, 2.355, 24.771], [3.886, 4.838, 23.012], [5.633, 7.604, 24.774], [9.136, 3.726, 23.3], [1.39, 7.889, 13.482], [7.386, 1.061, 24.398], [3.885, 10.088, 23.012], [2.087, 10.358, 17.372], [5.575, 3.562, 21.155], [5.635, 8.976, 23.301], [3.962, 2.181, 20.682], [7.381, 2.314, 22.815], [4.256, 8.493, 19.11], [7.392, 0.478, 17.079], [9.137, 5.164, 24.826], [7.194, 3.868, 19.104], [7.387, 4.841, 23.01], [3.606, 0.397, 19.726], [5.118, 3.475, 15.631], [5.731, 9.91, 17.327], [7.208, 3.278, 11.095], [8.938, 5.438, 17.912], [3.518, 5.708, 19.98], [5.481, 9.834, 13.774], [8.216, 9.842, 15.554], [2.395, 7.698, 17.606], [6.593, 6.624, 18.753], [1.69, 8.712, 15.739], [7.41, 7.421, 16.042], [9.281, 1.434, 14.425], [1.237, 5.388, 12.852], [8.642, 8.167, 13.66], [7.34, 1.888, 15.697], [2.289, 2.616, 16.677], [2.651, 1.67, 11.777], [5.182, 7.507, 16.897], [9.321, 0.529, 17.792], [2.365, 4.752, 18.278]]}, "structure_after_r2SCAN": {"cell_angstrom": [10.5, 10.5, 30.0], "elements": "Si O O Si Si O O O O Si O O O Si O Si O Si O O O O Si O Si Si Si Si O O Si O O O Si Si Si Si O O O O Si O O O Si O O O O O O O O Si O O O O O O O O O Si O Si O Si O Si O O O Hf O O Hf O Hf Hf Hf O O Hf Hf O Hf O O O Hf O Hf O O O O O Hf Hf O O Hf O Hf O O O O O O Hf Hf O O Hf O O O O O Hf O Hf O O O Hf O Hf O O O Hf Hf O O Hf O O O O Ba O O Ba O Ba O O O Th O Th Ba O O O O Th O Th", "tags": "01111010111010101101110001110011001101001000010100111111110111100010000121221121212121122221121111212221221111211112212212112222221221121211212111111111111111111111", "positions_angstrom": [[6.169, 8.598, 8.554], [2.555, 10.246, 13.226], [9.706, 2.913, 10.042], [9.024, 9.414, 9.553], [9.053, 9.365, 12.571], [3.147, 6.063, 6.795], [1.898, 8.703, 10.918], [7.966, 6.501, 6.052], [5.467, 8.085, 9.929], [8.84, 8.171, 15.288], [1.83, 4.81, 15.452], [3.481, 0.656, 8.215], [0.703, 0.284, 15.495], [1.668, 5.991, 7.485], [8.777, 8.928, 11.066], [1.436, 3.488, 6.186], [6.165, 4.742, 13.006], [2.849, 1.388, 13.331], [7.749, 8.847, 8.746], [4.284, 1.555, 13.973], [4.918, 1.14, 10.24], [0.028, 8.908, 9.042], [9.06, 3.06, 6.532], [9.16, 4.525, 7.176], [2.323, 1.757, 8.403], [8.859, 3.492, 11.301], [5.098, 6.007, 13.402], [1.035, 7.856, 9.815], [2.502, 4.258, 5.173], [5.231, 5.897, 5.395], [9.093, 6.353, 10.038], [0.652, 8.478, 19.128], [0.892, 1.212, 8.924], [1.892, 6.64, 8.965], [6.102, 6.93, 10.882], [1.594, 3.245, 15.482], [6.396, 6.218, 6.539], [1.554, 9.162, 12.484], [6.425, 4.864, 7.476], [9.197, 1.808, 7.565], [9.198, 5.028, 10.942], [5.918, 7.503, 7.395], [6.14, 3.351, 6.899], [2.119, 2.193, 6.85], [5.834, 2.175, 7.969], [2.988, 2.827, 9.438], [3.899, 4.96, 5.822], [3.657, 5.7, 12.857], [10.445, 3.09, 5.591], [4.702, 3.563, 6.15], [10.269, 7.685, 15.851], [5.624, 5.427, 10.517], [10.487, 6.958, 10.667], [9.423, 3.046, 12.72], [5.774, 7.27, 12.449], [3.803, 2.242, 10.731], [4.626, 3.326, 11.511], [8.997, 0.502, 9.651], [7.493, 2.953, 6.017], [5.304, 6.059, 14.973], [7.655, 6.865, 10.485], [8.169, 0.138, 12.975], [1.748, 2.44, 13.999], [9.209, 6.753, 8.383], [0.376, 6.528, 6.565], [5.028, 0.92, 8.633], [10.606, 9.951, 12.578], [9.854, 1.72, 9.048], [5.696, 10.062, 8.133], [9.309, 6.097, 6.935], [1.32, 4.409, 7.546], [5.966, 4.178, 11.505], [7.768, 9.961, 22.979], [10.574, 2.833, 15.968], [2.515, 2.226, 24.744], [6.019, 3.597, 23.269], [9.311, 6.258, 20.307], [7.888, 9.073, 19.222], [4.27, 6.181, 24.372], [2.559, 8.254, 20.978], [2.518, 3.596, 23.271], [5.95, 10.066, 19.517], [9.518, 8.847, 23.272], [7.227, 1.155, 18.837], [6.021, 5.035, 24.795], [7.714, 2.311, 20.543], [0.596, 2.279, 20.594], [7.767, 7.435, 22.787], [0.77, 6.182, 24.372], [0.766, 7.434, 22.787], [9.518, 7.477, 24.745], [6.096, 0.956, 20.977], [2.655, 9.228, 19.007], [6.02, 10.286, 24.794], [5.905, 4.808, 19.404], [4.452, 3.151, 18.986], [0.849, 2.97, 18.684], [9.37, 1.0, 20.674], [2.515, 7.476, 24.747], [9.522, 3.421, 21.125], [2.518, 8.846, 23.273], [7.77, 6.182, 24.371], [4.263, 7.434, 22.788], [4.159, 8.578, 15.328], [0.768, 0.933, 24.369], [0.768, 9.96, 22.981], [9.737, 9.914, 19.574], [9.554, 8.63, 21.186], [1.206, 5.729, 19.416], [6.044, 8.708, 21.137], [0.764, 2.184, 22.785], [6.168, 6.121, 21.018], [1.156, 0.498, 19.524], [1.027, 1.243, 17.43], [0.579, 7.137, 20.641], [9.518, 10.285, 24.795], [4.262, 2.184, 22.786], [7.712, 7.378, 20.513], [0.77, 4.711, 22.982], [2.519, 10.284, 24.796], [2.491, 3.001, 21.061], [6.016, 2.227, 24.74], [4.886, 5.225, 17.539], [4.468, 7.26, 20.788], [2.521, 5.034, 24.796], [4.269, 0.933, 24.37], [9.516, 2.227, 24.741], [4.269, 4.71, 22.981], [6.016, 7.477, 24.743], [9.519, 3.598, 23.269], [1.553, 7.9, 13.437], [7.769, 0.934, 24.368], [4.268, 9.96, 22.982], [2.402, 10.284, 17.341], [5.946, 3.452, 21.117], [6.018, 8.848, 23.27], [4.344, 2.071, 20.657], [7.764, 2.186, 22.784], [4.619, 8.389, 19.09], [7.702, 0.387, 17.064], [9.52, 5.036, 24.795], [7.57, 3.751, 19.076], [7.769, 4.713, 22.979], [3.967, 0.297, 19.697], [5.34, 3.4, 15.615], [6.057, 9.811, 17.299], [7.253, 3.289, 11.081], [9.333, 5.283, 17.922], [3.898, 5.586, 19.984], [5.688, 9.866, 13.84], [8.545, 9.778, 15.525], [2.754, 7.643, 17.557], [6.969, 6.508, 18.699], [1.938, 8.651, 15.721], [7.587, 7.381, 15.899], [9.542, 1.368, 14.422], [1.263, 5.411, 12.907], [8.863, 8.121, 13.591], [7.609, 1.803, 15.679], [2.569, 2.564, 16.587], [2.681, 1.701, 11.73], [5.425, 7.425, 16.869], [9.653, 0.436, 17.753], [2.723, 4.61, 18.338]]}, "run_times": ["melt and quench of 2 cells with the learned potential PET-MAD, 64 runs (164 atoms): 2,105 to 6,146 s each on 4 vCPUs (AMD EPYC, Intel Xeon).", "r²SCAN relaxation, 128 runs (164 atoms): 163 to 2,644 s each on 16 vCPUs (AMD EPYC, Intel Xeon).", "HSE06 single point, 4 runs (164 atoms): 470 to 730 s each on 16 vCPUs (AMD EPYC, Intel Xeon)."]}